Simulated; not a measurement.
{"series": "on amorphous SiO₂ with 4.1 OH per nm²: first a precursor of Sn binds at O–H and loses NMe₂ as HNMe₂; and in this step the grafted group loses NMe₂ as HNMe₂ to another O–H", "what_changes": "the rest of the precursor", "about": "These values are gathered from the members' own records, and the series may have further members that aren't given here. A pair of members is compared in the methods that have both. The methods disagree on it if two put it in opposite orders, each by more than any stated margin, and it's otherwise too close to tell if one is within that margin. Signs are counted likewise. A percentage is null where the mean size is within the margin. Agreement between methods doesn't show that they're right.", "quantities": [{"quantity": "the barrier from the lowest earlier minimum on the surface to the saddle, in eV", "methods_and_checks": ["Plane-wave PAW DFT on slabs in VASP 6.6.1, with no zero-point terms. A learned potential proposed the structures, r²SCAN+rVV10 converged them, and any other method is a single point on those. This sort of step missed our check against measurements. Against 4 measured apparent activation energies, of silanes with silica's OH and of water with Al–CH₃, with zero-point terms added, r²SCAN+rVV10 was off by 0.27 eV on average (31% of their mean size), and too low in 2. On the same structures the error was 0.26 eV (30%) in HSE06-D3(BJ), 0.28 eV (33%) in rev-vdW-DF2, 0.48 eV (56%) in RPBE. Of 5 differences over 0.3 eV between those cases, r²SCAN+rVV10 had the right sign in 3, and was off by 0.45 eV (55%) on average. One reference was measured in supercritical CO₂, and one is our slope through two measured rates. No barrier of a metal precursor, or on a nitride, was checked. As a rough test of energies, one molecule's ligand exchanges in r²SCAN+rVV10 released this share of a whole cycle's measured heat, which includes the film's condensation: 72% for Al₂O₃. These checks, and any counts of repeated searches, are from calculations in our DFT code, another code. On our DFT code's structures for 81 cases, VASP's barriers and energies differed from that code's by a mean 0.016 eV in r²SCAN+rVV10 (1.4% of their mean size), by 0.009 eV or less in HSE06-D3(BJ) and RPBE (under 1%), and by 0.031 eV in rev-vdW-DF2 (3%). In the 38 quickest of 64 cases that were repeated whole, r²SCAN+rVV10's values differed by a median 0.013 eV (1%). But three of those searches ended with another path or site, and had values up to fourfold, or 1.5 eV, apart. RPBE has no dispersion term, so can put a state that dispersion binds, as it does a large adsorbed molecule, far too high. The methods' agreement is therefore also counted without it. A value “on a cluster” is a hybrid's on the slab, corrected to the named method on a cluster that is cut from it, and so isn't independent of that hybrid's."], "members": [{"member": "Sn(iPr)(NMe₂)₃", "note": "Its own record lists a doubt. Its step draws two distant sites together, and its energies may be far lower at a closer pair. Its first exchange was kept to paired silanols, and so may be at another site than that exchange's own record has. It lies at whichever site of one amorphous patch its own search chose, so a difference from another member can be that of their sites.", "r²SCAN+rVV10": 0.28, "CCSD(T) on a cluster": 0.26, "HSE06-D3(BJ)": 0.29, "rev-vdW-DF2": 0.24, "RPBE": 0.42, "ωB97M-V on a cluster": 0.19}, {"member": "Sn(tBu)(NMe₂)₃", "note": "Its value was withheld."}, {"member": "SnMe(NMe₂)₃", "note": "Its own record lists a doubt. Its first exchange was kept to paired silanols, and so may be at another site than that exchange's own record has. It lies at whichever site of one amorphous patch its own search chose, so a difference from another member can be that of their sites.", "r²SCAN+rVV10": 0.43, "CCSD(T) on a cluster": 0.56, "HSE06-D3(BJ)": 0.5, "rev-vdW-DF2": 0.42, "RPBE": 0.21, "ωB97M-V on a cluster": 0.54}], "agreement": {"margin": 0.03, "all methods but CCSD(T) on a cluster and RPBE and ωB97M-V on a cluster": {"on_each_member's_sign": {"agree": 2, "disagree": 0}, "on_each_pair's_order": {"agree": 1, "disagree": 0}}, "all methods": {"on_each_member's_sign": {"agree": 2, "disagree": 0}, "on_each_pair's_order": {"agree": 0, "disagree": 1}}, "HSE06-D3(BJ) against r²SCAN+rVV10": {"on_each_member's_sign": {"agree": 2, "disagree": 0}, "on_each_pair's_order": {"agree": 1, "disagree": 0}, "mean_difference": 0.04, "mean_absolute_difference_as_percent_of_the_mean_size": 11.3, "mean_absolute_difference_in_changes_between_members_as_percent_of_their_mean_size": 40.0}, "rev-vdW-DF2 against r²SCAN+rVV10": {"on_each_member's_sign": {"agree": 2, "disagree": 0}, "on_each_pair's_order": {"agree": 1, "disagree": 0}, "mean_difference": -0.025, "mean_absolute_difference_as_percent_of_the_mean_size": 7.0, "mean_absolute_difference_in_changes_between_members_as_percent_of_their_mean_size": 20.0}, "CCSD(T) on a cluster against r²SCAN+rVV10": {"on_each_member's_sign": {"agree": 2, "disagree": 0}, "on_each_pair's_order": {"agree": 1, "disagree": 0}, "mean_difference": 0.055, "mean_absolute_difference_as_percent_of_the_mean_size": 21.1, "mean_absolute_difference_in_changes_between_members_as_percent_of_their_mean_size": 100.0}, "RPBE against r²SCAN+rVV10": {"on_each_member's_sign": {"agree": 2, "disagree": 0}, "on_each_pair's_order": {"agree": 0, "disagree": 1}, "mean_difference": -0.04, "mean_absolute_difference_as_percent_of_the_mean_size": 50.7, "mean_absolute_difference_in_changes_between_members_as_percent_of_their_mean_size": 240.0}, "ωB97M-V on a cluster against r²SCAN+rVV10": {"on_each_member's_sign": {"agree": 2, "disagree": 0}, "on_each_pair's_order": {"agree": 1, "disagree": 0}, "mean_difference": 0.01, "mean_absolute_difference_as_percent_of_the_mean_size": 28.2, "mean_absolute_difference_in_changes_between_members_as_percent_of_their_mean_size": 133.3}}}, {"quantity": "the largest rise on the whole way from the reactants to the products, any desorption included, in eV", "methods_and_checks": ["Plane-wave PAW DFT on slabs in VASP 6.6.1, with no zero-point terms. A learned potential proposed the structures, r²SCAN+rVV10 converged them, and any other method is a single point on those. This sort of step missed our check against measurements. Against 4 measured apparent activation energies, of silanes with silica's OH and of water with Al–CH₃, with zero-point terms added, r²SCAN+rVV10 was off by 0.27 eV on average (31% of their mean size), and too low in 2. On the same structures the error was 0.26 eV (30%) in HSE06-D3(BJ), 0.28 eV (33%) in rev-vdW-DF2, 0.48 eV (56%) in RPBE. Of 5 differences over 0.3 eV between those cases, r²SCAN+rVV10 had the right sign in 3, and was off by 0.45 eV (55%) on average. One reference was measured in supercritical CO₂, and one is our slope through two measured rates. No barrier of a metal precursor, or on a nitride, was checked. As a rough test of energies, one molecule's ligand exchanges in r²SCAN+rVV10 released this share of a whole cycle's measured heat, which includes the film's condensation: 72% for Al₂O₃. These checks, and any counts of repeated searches, are from calculations in our DFT code, another code. On our DFT code's structures for 81 cases, VASP's barriers and energies differed from that code's by a mean 0.016 eV in r²SCAN+rVV10 (1.4% of their mean size), by 0.009 eV or less in HSE06-D3(BJ) and RPBE (under 1%), and by 0.031 eV in rev-vdW-DF2 (3%). In the 38 quickest of 64 cases that were repeated whole, r²SCAN+rVV10's values differed by a median 0.013 eV (1%). But three of those searches ended with another path or site, and had values up to fourfold, or 1.5 eV, apart. RPBE has no dispersion term, so can put a state that dispersion binds, as it does a large adsorbed molecule, far too high. The methods' agreement is therefore also counted without it. A value “on a cluster” is a hybrid's on the slab, corrected to the named method on a cluster that is cut from it, and so isn't independent of that hybrid's."], "members": [{"member": "Sn(iPr)(NMe₂)₃", "note": "Its own record lists a doubt. Its step draws two distant sites together, and its energies may be far lower at a closer pair. Its first exchange was kept to paired silanols, and so may be at another site than that exchange's own record has. It lies at whichever site of one amorphous patch its own search chose, so a difference from another member can be that of their sites.", "r²SCAN+rVV10": 0.87, "CCSD(T) on a cluster": 0.74, "HSE06-D3(BJ)": 0.67, "rev-vdW-DF2": 0.74, "RPBE": 0.42, "ωB97M-V on a cluster": 0.73}, {"member": "Sn(tBu)(NMe₂)₃", "note": "Its value was withheld."}, {"member": "SnMe(NMe₂)₃", "note": "Its own record lists a doubt. Its first exchange was kept to paired silanols, and so may be at another site than that exchange's own record has. It lies at whichever site of one amorphous patch its own search chose, so a difference from another member can be that of their sites.", "r²SCAN+rVV10": 1.08, "CCSD(T) on a cluster": 1.02, "HSE06-D3(BJ)": 0.95, "rev-vdW-DF2": 0.96, "RPBE": 0.23, "ωB97M-V on a cluster": 1.01}], "agreement": {"margin": 0.03, "all methods but CCSD(T) on a cluster and RPBE and ωB97M-V on a cluster": {"on_each_member's_sign": {"agree": 2, "disagree": 0}, "on_each_pair's_order": {"agree": 1, "disagree": 0}}, "all methods": {"on_each_member's_sign": {"agree": 2, "disagree": 0}, "on_each_pair's_order": {"agree": 0, "disagree": 1}}, "HSE06-D3(BJ) against r²SCAN+rVV10": {"on_each_member's_sign": {"agree": 2, "disagree": 0}, "on_each_pair's_order": {"agree": 1, "disagree": 0}, "mean_difference": -0.165, "mean_absolute_difference_as_percent_of_the_mean_size": 16.9, "mean_absolute_difference_in_changes_between_members_as_percent_of_their_mean_size": 33.3}, "rev-vdW-DF2 against r²SCAN+rVV10": {"on_each_member's_sign": {"agree": 2, "disagree": 0}, "on_each_pair's_order": {"agree": 1, "disagree": 0}, "mean_difference": -0.125, "mean_absolute_difference_as_percent_of_the_mean_size": 12.8, "mean_absolute_difference_in_changes_between_members_as_percent_of_their_mean_size": 4.8}, "CCSD(T) on a cluster against r²SCAN+rVV10": {"on_each_member's_sign": {"agree": 2, "disagree": 0}, "on_each_pair's_order": {"agree": 1, "disagree": 0}, "mean_difference": -0.095, "mean_absolute_difference_as_percent_of_the_mean_size": 9.7, "mean_absolute_difference_in_changes_between_members_as_percent_of_their_mean_size": 33.3}, "RPBE against r²SCAN+rVV10": {"on_each_member's_sign": {"agree": 2, "disagree": 0}, "on_each_pair's_order": {"agree": 0, "disagree": 1}, "mean_difference": -0.65, "mean_absolute_difference_as_percent_of_the_mean_size": 66.7, "mean_absolute_difference_in_changes_between_members_as_percent_of_their_mean_size": 190.5}, "ωB97M-V on a cluster against r²SCAN+rVV10": {"on_each_member's_sign": {"agree": 2, "disagree": 0}, "on_each_pair's_order": {"agree": 1, "disagree": 0}, "mean_difference": -0.105, "mean_absolute_difference_as_percent_of_the_mean_size": 10.8, "mean_absolute_difference_in_changes_between_members_as_percent_of_their_mean_size": 33.3}}}, {"quantity": "the reaction energy, in eV", "methods_and_checks": ["Plane-wave PAW DFT on slabs in VASP 6.6.1, with no zero-point terms. A learned potential proposed the structures, r²SCAN+rVV10 converged them, and any other method is a single point on those. This sort of step missed our check against measurements. Against 4 measured apparent activation energies, of silanes with silica's OH and of water with Al–CH₃, with zero-point terms added, r²SCAN+rVV10 was off by 0.27 eV on average (31% of their mean size), and too low in 2. On the same structures the error was 0.26 eV (30%) in HSE06-D3(BJ), 0.28 eV (33%) in rev-vdW-DF2, 0.48 eV (56%) in RPBE. Of 5 differences over 0.3 eV between those cases, r²SCAN+rVV10 had the right sign in 3, and was off by 0.45 eV (55%) on average. One reference was measured in supercritical CO₂, and one is our slope through two measured rates. No barrier of a metal precursor, or on a nitride, was checked. As a rough test of energies, one molecule's ligand exchanges in r²SCAN+rVV10 released this share of a whole cycle's measured heat, which includes the film's condensation: 72% for Al₂O₃. These checks, and any counts of repeated searches, are from calculations in our DFT code, another code. On our DFT code's structures for 81 cases, VASP's barriers and energies differed from that code's by a mean 0.016 eV in r²SCAN+rVV10 (1.4% of their mean size), by 0.009 eV or less in HSE06-D3(BJ) and RPBE (under 1%), and by 0.031 eV in rev-vdW-DF2 (3%). In the 38 quickest of 64 cases that were repeated whole, r²SCAN+rVV10's values differed by a median 0.013 eV (1%). But three of those searches ended with another path or site, and had values up to fourfold, or 1.5 eV, apart. RPBE has no dispersion term, so can put a state that dispersion binds, as it does a large adsorbed molecule, far too high. The methods' agreement is therefore also counted without it. A value “on a cluster” is a hybrid's on the slab, corrected to the named method on a cluster that is cut from it, and so isn't independent of that hybrid's."], "members": [{"member": "Sn(iPr)(NMe₂)₃", "note": "Its own record lists a doubt. Its step draws two distant sites together, and its energies may be far lower at a closer pair. Its first exchange was kept to paired silanols, and so may be at another site than that exchange's own record has. It lies at whichever site of one amorphous patch its own search chose, so a difference from another member can be that of their sites.", "r²SCAN+rVV10": 0.33, "HSE06-D3(BJ)": 0.41, "rev-vdW-DF2": 0.38, "RPBE": -0.25}, {"member": "Sn(tBu)(NMe₂)₃", "note": "Its own record lists a doubt. Its first exchange was kept to paired silanols, and so may be at another site than that exchange's own record has. It lies at whichever site of one amorphous patch its own search chose, so a difference from another member can be that of their sites.", "r²SCAN+rVV10": 0.32, "HSE06-D3(BJ)": 0.38, "rev-vdW-DF2": 0.36, "RPBE": -0.36}, {"member": "SnMe(NMe₂)₃", "note": "Its own record lists a doubt. Its first exchange was kept to paired silanols, and so may be at another site than that exchange's own record has. It lies at whichever site of one amorphous patch its own search chose, so a difference from another member can be that of their sites.", "r²SCAN+rVV10": 0.41, "HSE06-D3(BJ)": 0.49, "rev-vdW-DF2": 0.47, "RPBE": -0.21}], "agreement": {"margin": 0.03, "all methods but RPBE": {"on_each_member's_sign": {"agree": 3, "disagree": 0}, "on_each_pair's_order": {"agree": 2, "disagree": 0, "too_close_to_tell": 1}}, "all methods": {"on_each_member's_sign": {"agree": 0, "disagree": 3}, "on_each_pair's_order": {"agree": 2, "disagree": 0, "too_close_to_tell": 1}}, "HSE06-D3(BJ) against r²SCAN+rVV10": {"on_each_member's_sign": {"agree": 3, "disagree": 0}, "on_each_pair's_order": {"agree": 2, "disagree": 0, "too_close_to_tell": 1}, "mean_difference": 0.0733, "mean_absolute_difference_as_percent_of_the_mean_size": 20.8, "mean_absolute_difference_in_changes_between_members_as_percent_of_their_mean_size": 22.2}, "rev-vdW-DF2 against r²SCAN+rVV10": {"on_each_member's_sign": {"agree": 3, "disagree": 0}, "on_each_pair's_order": {"agree": 2, "disagree": 0, "too_close_to_tell": 1}, "mean_difference": 0.05, "mean_absolute_difference_as_percent_of_the_mean_size": 14.2, "mean_absolute_difference_in_changes_between_members_as_percent_of_their_mean_size": 22.2}, "RPBE against r²SCAN+rVV10": {"on_each_member's_sign": {"agree": 0, "disagree": 3}, "on_each_pair's_order": {"agree": 2, "disagree": 0, "too_close_to_tell": 1}, "mean_difference": -0.627, "mean_absolute_difference_as_percent_of_the_mean_size": 177.4, "mean_absolute_difference_in_changes_between_members_as_percent_of_their_mean_size": 111.1}}}]}